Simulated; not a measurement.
{"formula": "Rb6BrF5", "space_group": "C2/m", "property": "electric field gradients and quadrupole couplings", "method": {"name": "r²SCAN+rVV10", "program": "dft", "known_error": "In our tests on 74 crystals, 83 quadrupole couplings of various elements lay typically 10% from the measured ones, and within 25% four times in five, though small ones can be far off."}, "notes": ["The gradients are for atoms at rest. Vzz is the tensor's principal value of largest size. A coupling is the size of eQVzz/h, for the isotope's tabulated quadrupole moment Q (Stone, IAEA, INDC(NDS)-0833, 2021). A site's number counts its element's sites in the structure's order.", "The remaining notes are on the crystal's structure and ground state.", "The gap of a halide in r²SCAN+rVV10 is typically 25 to 35% too narrow, by our tests."], "structure": {"cell": {"a": 7.187, "b": 12.334, "c": 7.127, "beta": 110.05}, "sites": [["Rb", "4i", 0.2717, 0, 0.7232], ["Rb", "8j", 0.2206, 0.3138, 0.7403], ["Br", "2a", 0, 0, 0], ["F", "2d", 0, 0.5, 0.5], ["F", "4g", 0, 0.3306, 0], ["F", "4h", 0, 0.159, 0.5]], "relaxed_in": "r²SCAN+rVV10", "starting_structure": "a calculated one from the Alexandria database"}, "values": {"sites": {"Rb1": {"Vzz_1e21_V_per_m2": -3.91, "asymmetry": 0.76, "isotope": "87Rb", "quadrupole_coupling_size_MHz": 12.6, "highest_NQR_line_MHz": 6.9}, "Rb2": {"Vzz_1e21_V_per_m2": -4.34, "asymmetry": 0.22, "isotope": "87Rb", "quadrupole_coupling_size_MHz": 14.0, "highest_NQR_line_MHz": 7.06}, "Br": {"Vzz_1e21_V_per_m2": -0.65, "asymmetry": 0.39, "Vzz_axis": "at 60° to its shortest bond (to Rb)", "isotope": "79Br", "quadrupole_coupling_size_MHz": 4.85, "highest_NQR_line_MHz": 2.48}, "F1": {"Vzz_1e21_V_per_m2": -1.73, "asymmetry": 0.65}, "F2": {"Vzz_1e21_V_per_m2": 0.36, "asymmetry": 0.26}, "F3": {"Vzz_1e21_V_per_m2": 1.27, "asymmetry": 0.04}}}, "ground_state": {"method": "r²SCAN+rVV10", "program": "dft", "energy_above_hull_meV_per_atom": 56, "magnetic_order": "none"}, "notes_on_the_results": {"notes": ["By Löwdin's projections, Br's p orbital along the axis of Vzz holds 1.93 electrons, and the two across it 1.93 each on average. These counts move charge from anions to cations, so they compare only between sites with like neighbours, and to about 0.03 electron. In our tests an imbalance of under 0.2 electron followed the gradient poorly."]}, "run_times": {"this_property": ["r²SCAN+rVV10 single point with electric field gradients (12 atoms, 135 k-points): 7 s on 16 vCPUs (Intel Xeon).", "r²SCAN+rVV10 single point (12 atoms, 135 k-points): 12 s on 16 vCPUs (Intel Xeon).", "Together these used 5.1 vCPU-minutes."]}}